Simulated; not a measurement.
{"material": "amorphous Sn₄₁In₃₃Al₂₆ oxide", "family": "amorphous oxide semiconductors", "design": {"base": "Sn", "second": "In", "second_percent": 33, "third": "Al", "third_percent": 26, "fourth": null, "fourth_percent": 0}, "nominal_atomic_percent": {"Al": 9.61, "In": 12.2, "O": 63.03, "Sn": 15.16}, "method": "One cell of this glass, which learned potentials quenched from the melt and DFT then relaxed. One cell's values scatter about the glass's. Springs kept the hot anions from pairing. So fast a quench leaves more disorder than a real glass has, and the composition may really crystallise or unmix. VASP then calculated the cells in r²SCAN+rVV10 at one k-point, without spin. A cell counts as relaxed if no force is over 0.15 eV/Å. A learned potential proposes how the ions follow a strain or a field, and directions in which it slides are pinned. That can leave one cell's modulus a fifth too high. The moduli are Voigt's averages, an upper bound. Neighbours are counted within 1.32 times the cation's usual distance to its three nearest anions, and their means are over the cations. The mean bond length averages each kind of bond's median. The formation energy is from the elements' crystals and molecules, whose runs had their own cutoff and k-meshes, with no correction. The electrons' responses are plain r²SCAN's. ε∞ is from our DFT code, by perturbation theory on a 3×3×3 mesh, with the cells as VASP had relaxed them. The ions' part of κ is VASP's, with Born charges from a finite field at one k-point. The spectrum is VASP's, of independent electrons on a 3×3×3 mesh, with the empty bands raised by HSE06's shift. Tauc's line is fitted where α is 30,000 to 200,000 per cm, and no gap is given where it ends well below the cells' lowest transitions. The index is at 633 nm, from our DFT code's ε∞, with that spectrum's dispersion.", "check_against_measurements": {"summary": "Against measurements on dense films and bulk glasses of oxides and oxynitrides, this method's mean error, and its root-mean-square error in a change, were: density 1% low and 5% (45 cases); Young's modulus 18% low and 21% (29 cases); index 1% high and 3% (34 cases); dielectric constant κ 3% low and 37% (76 cases); Tauc gap 13% low and 23% (31 cases, and 1 with no value). Over amorphous materials of all sorts, they were 1% high and 2% for 50 bond lengths, and 1% high and 13% for 53 coordination numbers. No formation energy or thermal conductivity was compared. Those cases had ε∞ from VASP's finite field at one k-point, so the index and κ with our DFT code's ε∞ haven't been compared with measurements.", "properties": {"density": {"bar": "met", "least_change_taken_as_resolved": "12%"}, "Young's modulus": {"bar": "missed, with an error in a change of 21% (23% among films), against a bar of 11% and 64% for predicting no change", "least_change_taken_as_resolved": "26%"}, "refractive index": {"bar": "missed, with an error in a change of 4.1% among films, against a bar of 3.5% and 19% for predicting no change", "least_change_taken_as_resolved": "7%"}, "dielectric constant κ": {"bar": "missed, with an error in a change of 37% (45% among films), against a bar of 15% and 90% for predicting no change", "least_change_taken_as_resolved": "57%"}, "mean bond length": {"bar": "missed, with an error in a change of 2.7% among films, against a bar of 2% and 22% for predicting no change", "least_change_taken_as_resolved": "4%"}, "mean coordination number": {"bar": "missed, with an error in a change of 13% (15% among films), against a bar of 10% and 69% for predicting no change", "least_change_taken_as_resolved": "17%"}}}, "atoms_in_the_cell": {"Al": 10, "In": 12, "O": 63, "Sn": 15}, "density_g_per_cm3": 5.922, "youngs_modulus_gpa": 122.889, "mean_coordination": 5.459, "mean_bond_length_angstrom": 2.035, "formation_energy_ev_per_atom": -2.127, "static_dielectric_constant": 14.034, "refractive_index": 2.014, "bulk_modulus_gpa": 105.613, "shear_modulus_gpa": 47.045, "electronic_dielectric_constant": 3.901, "hse06_gap_between_levels_at_gamma_ev": 2.747, "failures": [], "structure_from_the_learned_potential": {"cubic_cell_side_angstrom": 10.771, "positions_angstrom": {"Al": [[3.844, 4.527, 3.676], [6.257, 0.294, 10.715], [2.637, 0.394, 6.598], [7.587, 2.719, 5.995], [8.982, 7.104, 2.449], [4.454, 2.125, 5.005], [2.369, 4.274, 10.307], [1.705, 7.03, 9.996], [5.351, 4.276, 1.14], [9.319, 8.125, 10.061]], "In": [[10.195, 5.001, 0.267], [7.307, 3.303, 9.679], [7.197, 9.704, 2.418], [0.726, 2.739, 8.001], [0.125, 8.028, 7.61], [2.495, 10.158, 10.416], [1.135, 1.728, 4.26], [5.795, 5.232, 5.915], [6.726, 8.033, 7.98], [3.335, 7.798, 7.01], [1.615, 4.974, 5.479], [4.088, 10.143, 3.603]], "O": [[2.964, 5.77, 9.601], [5.794, 5.438, 10.657], [1.959, 8.133, 8.578], [1.342, 2.114, 2.179], [4.236, 2.701, 3.127], [4.053, 5.817, 7.096], [5.036, 7.544, 9.228], [5.593, 0.621, 4.668], [7.857, 0.981, 6.481], [4.36, 1.26, 6.829], [5.359, 4.943, 2.719], [2.248, 1.519, 10.59], [0.716, 3.591, 10.227], [9.199, 5.355, 2.011], [4.736, 1.009, 10.326], [2.953, 8.366, 3.65], [1.221, 1.494, 6.414], [6.373, 0.784, 1.747], [5.762, 8.93, 3.659], [0.129, 4.555, 7.217], [1.533, 6.984, 5.949], [6.344, 9.402, 0.47], [5.911, 3.158, 5.579], [3.457, 10.684, 1.704], [6.995, 6.644, 4.821], [0.647, 10.457, 3.731], [7.707, 7.539, 9.781], [3.704, 3.694, 0.636], [10.335, 8.866, 5.785], [2.754, 0.221, 8.441], [10.247, 1.448, 9.072], [5.077, 8.837, 6.714], [9.46, 8.213, 1.039], [9.61, 6.414, 4.15], [9.522, 2.803, 1.021], [4.451, 7.255, 1.636], [3.043, 0.875, 4.726], [8.908, 0.206, 2.115], [8.357, 4.351, 5.671], [5.341, 3.457, 8.855], [8.79, 8.688, 3.428], [8.249, 2.736, 3.76], [7.165, 7.191, 1.972], [0.429, 10.491, 0.505], [6.663, 10.345, 8.439], [0.565, 7.903, 2.818], [8.76, 4.807, 9.588], [6.726, 5.752, 7.733], [4.375, 6.057, 4.629], [1.417, 5.788, 0.655], [2.655, 3.351, 8.648], [10.646, 6.989, 9.632], [0.276, 3.665, 4.461], [9.122, 6.913, 7.122], [2.337, 9.498, 6.135], [2.342, 5.387, 3.216], [2.188, 8.262, 0.422], [6.757, 3.281, 0.92], [7.692, 1.213, 10.121], [7.624, 9.086, 6.373], [3.22, 3.636, 5.164], [8.095, 3.092, 7.738], [9.55, 9.411, 8.83]], "Sn": [[4.842, 5.485, 8.859], [1.224, 8.671, 4.671], [8.9, 4.99, 7.579], [3.976, 1.887, 8.749], [10.434, 9.669, 2.165], [7.936, 2.0, 1.938], [8.644, 7.79, 5.296], [6.134, 10.529, 6.391], [3.283, 1.875, 1.563], [0.275, 1.735, 0.334], [8.584, 0.409, 8.433], [6.04, 7.451, 0.235], [5.613, 6.944, 3.335], [2.392, 7.07, 2.102], [9.324, 4.445, 3.879]]}}, "structure_relaxed_by_dft": {"cubic_cell_side_angstrom": 10.755, "positions_angstrom": {"Al": [[3.835, 4.496, 3.655], [6.254, 0.301, 10.695], [2.652, 0.399, 6.573], [7.608, 2.708, 5.929], [8.958, 7.095, 2.45], [4.469, 2.116, 4.979], [2.353, 4.285, 10.301], [1.681, 7.016, 9.993], [5.345, 4.269, 1.131], [9.29, 8.106, 10.045]], "In": [[10.168, 4.976, 0.273], [7.286, 3.292, 9.647], [7.178, 9.701, 2.436], [0.73, 2.733, 7.997], [0.115, 8.04, 7.602], [2.421, 10.092, 10.342], [1.161, 1.73, 4.239], [5.774, 5.214, 5.911], [6.702, 8.018, 7.964], [3.319, 7.811, 7.044], [1.646, 4.972, 5.509], [4.07, 10.118, 3.579]], "O": [[2.933, 5.773, 9.561], [5.768, 5.438, 10.637], [1.941, 8.184, 8.617], [1.384, 2.094, 2.153], [4.225, 2.683, 3.104], [4.016, 5.818, 7.077], [5.003, 7.549, 9.215], [5.606, 0.615, 4.638], [7.863, 0.974, 6.447], [4.378, 1.268, 6.806], [5.352, 4.93, 2.712], [2.243, 1.477, 10.537], [0.715, 3.573, 10.207], [9.186, 5.346, 2.018], [4.77, 1.126, 10.363], [2.943, 8.339, 3.657], [1.234, 1.499, 6.406], [6.36, 0.791, 1.754], [5.741, 8.907, 3.66], [0.146, 4.56, 7.221], [1.517, 6.983, 5.975], [6.332, 9.395, 0.479], [5.919, 3.15, 5.545], [3.456, 10.624, 1.667], [6.976, 6.633, 4.823], [0.657, 10.443, 3.72], [7.676, 7.53, 9.769], [3.697, 3.694, 0.624], [10.303, 8.868, 5.774], [2.813, 0.196, 8.411], [10.246, 1.421, 9.057], [5.055, 8.842, 6.707], [9.439, 8.196, 1.038], [9.589, 6.414, 4.15], [9.528, 2.803, 1.055], [4.436, 7.237, 1.633], [3.054, 0.861, 4.72], [8.902, 0.215, 2.109], [8.364, 4.357, 5.661], [5.336, 3.466, 8.816], [8.765, 8.68, 3.428], [8.252, 2.723, 3.788], [7.147, 7.17, 1.972], [0.408, 10.458, 0.492], [6.631, 10.371, 8.442], [0.55, 7.879, 2.822], [8.742, 4.793, 9.573], [6.7, 5.75, 7.727], [4.354, 6.029, 4.619], [1.41, 5.755, 0.651], [2.662, 3.353, 8.637], [10.619, 6.976, 9.613], [0.303, 3.664, 4.458], [9.103, 6.904, 7.117], [2.315, 9.487, 6.14], [2.328, 5.36, 3.212], [2.162, 8.23, 0.451], [6.768, 3.293, 0.923], [7.704, 1.211, 10.123], [7.601, 9.083, 6.373], [3.232, 3.615, 5.156], [8.098, 3.065, 7.706], [9.518, 9.399, 8.82]], "Sn": [[4.819, 5.479, 8.838], [1.214, 8.655, 4.672], [8.897, 4.977, 7.567], [3.981, 1.89, 8.734], [10.418, 9.649, 2.164], [7.927, 2.002, 1.948], [8.617, 7.782, 5.295], [6.117, 10.529, 6.382], [3.33, 1.833, 1.501], [0.286, 1.724, 0.342], [8.567, 0.424, 8.41], [6.016, 7.445, 0.241], [5.595, 6.926, 3.337], [2.376, 7.048, 2.113], [9.337, 4.443, 3.879]]}}, "run_times": ["r²SCAN response to a field in our DFT code, 4 runs (100 to 103 atoms): 25 to 30 s each on one H100."]}